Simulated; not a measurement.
{"material": "amorphous Si₆₈Mg₃₂ oxynitride with 48% N", "nominal_atomic_percent": {"Mg": 13.59, "N": 27.62, "O": 29.92, "Si": 28.88}, "how_its_cells_were_made": "The learned potential PET-MAD-S 1.6 cooled 6 melts of about 101 atoms (starting temperature 3800 to 4400 K) at 83 to 97 K/ps, with its pressure corrected to DFT's, to 45% of their starting temperature, and then to 300 K in a few ps. VASP, in r²SCAN+rVV10 without spin, then relaxed each glass's atoms and volume at 0 K. Springs kept the hot anions from pairing. So fast a quench leaves more disorder than a real glass has, and the composition may really crystallise or unmix.", "cell": "Number 2 of 6. One cell's values scatter about the glass's.", "atoms_in_the_cell": {"Mg": 14, "N": 28, "O": 30, "Si": 29}, "structure": {"method": "A learned potential's quench, last relaxed in r²SCAN+rVV10 by our DFT code.", "cubic_cell_side_angstrom": 10.478, "positions_angstrom": {"Mg": [[9.71, 7.55, 2.96], [10.03, 2.78, 8.56], [5.59, 9.69, 7.35], [8.68, 8.25, 0.12], [5.64, 2.42, 4.19], [4.27, 2.36, 0.87], [0.75, 9.35, 9.7], [4.75, 3.87, 6.42], [2.38, 0.26, 7.76], [6.79, 6.36, 7.74], [6.92, 0.32, 2.86], [9.22, 8.94, 7.28], [9.3, 2.01, 3.77], [7.53, 3.64, 9.43]], "N": [[8.32, 6.62, 1.49], [4.6, 0.34, 3.92], [7.53, 0.0, 7.41], [0.29, 7.32, 9.97], [2.61, 2.46, 10.3], [8.34, 7.66, 5.74], [3.75, 3.99, 8.11], [0.11, 2.95, 5.12], [2.54, 6.52, 8.48], [5.0, 8.65, 9.12], [1.91, 0.61, 5.36], [5.59, 3.5, 10.31], [8.75, 1.18, 1.9], [0.08, 6.76, 7.25], [8.03, 3.71, 1.12], [3.33, 6.98, 4.23], [0.79, 8.47, 4.4], [6.74, 3.98, 5.06], [6.46, 4.18, 7.83], [2.17, 4.9, 5.96], [1.84, 4.61, 3.49], [6.52, 6.71, 3.75], [1.88, 5.08, 0.53], [10.47, 2.87, 0.15], [9.87, 0.36, 5.82], [8.32, 1.8, 9.57], [9.11, 5.09, 9.6], [5.2, 6.07, 6.11]], "O": [[5.18, 10.1, 1.36], [3.09, 0.92, 1.7], [8.34, 7.42, 8.63], [0.71, 0.28, 0.77], [7.51, 9.13, 3.6], [8.56, 5.18, 6.74], [1.14, 4.23, 8.59], [8.42, 2.52, 6.81], [3.12, 7.42, 0.18], [0.22, 0.43, 3.33], [4.07, 0.2, 6.76], [1.28, 6.96, 2.37], [0.94, 1.75, 7.61], [7.14, 9.79, 10.19], [1.16, 9.1, 7.72], [10.16, 4.94, 2.0], [10.18, 5.67, 4.74], [9.4, 9.78, 9.18], [4.11, 2.39, 5.42], [7.53, 1.27, 4.7], [2.9, 9.03, 2.61], [5.18, 6.03, 9.21], [4.52, 4.62, 4.07], [9.61, 9.02, 1.68], [5.99, 7.77, 1.08], [2.49, 10.32, 9.67], [5.61, 8.54, 5.57], [3.09, 7.98, 6.54], [5.8, 2.52, 2.24], [5.93, 5.23, 1.82]], "Si": [[5.72, 9.07, 0.14], [9.72, 6.49, 8.86], [8.23, 0.96, 6.16], [0.82, 4.42, 4.89], [2.1, 7.92, 3.48], [6.72, 6.64, 2.03], [8.97, 5.16, 0.85], [8.99, 2.29, 0.62], [1.65, 7.62, 7.33], [1.42, 3.6, 10.21], [4.32, 7.43, 5.6], [10.02, 0.06, 1.9], [2.15, 0.95, 0.31], [3.07, 5.29, 4.44], [8.06, 0.23, 9.07], [0.66, 1.64, 6.04], [1.79, 6.57, 10.16], [7.06, 8.07, 4.69], [1.23, 5.32, 2.09], [7.53, 3.9, 6.54], [2.41, 4.82, 7.7], [3.68, 0.83, 5.3], [6.35, 3.76, 1.32], [5.12, 4.34, 8.95], [9.41, 6.39, 6.0], [4.08, 7.25, 9.32], [3.94, 10.26, 2.51], [0.62, 10.1, 4.72], [5.9, 5.4, 4.67]]}}, "density": {"method": "The volume that VASP's r²SCAN+rVV10 gave after the learned potential's quench.", "known_error": "It was 4% from the measured density (root mean square) in 45 oxide glasses and dense films.", "g_per_cm3": 2.93}, "thermal_conductivity": {"method": "Calculated by the harmonic theory of Allen and Feldman, in r²SCAN+rVV10 without spin, by our plane-wave PAW DFT code. That relaxed the cell's atoms again at its volume, to 0.003 eV/Å, and found its force constants by perturbation theory, at 500 eV and Γ. They were interpolated to 4×4×4 wavevectors, with the long-ranged forces of the Born charges. A mode's diffusivity sums its couplings to the others by the heat flux, and we gave that sum's delta function a Gaussian's standard deviation of 1.5 meV, which is four spacings of the lower half of the modes. The modes have Bose–Einstein statistics, and the structure is frozen at every temperature. Anharmonicity, the long free paths of sound waves, any electrons' heat and a film's interfaces are left out.", "known_error": "It usually reads low, and it failed its check on films. For about 55 bulk oxide glasses at room temperature, it gave a median 0.8 of the measured value, and 0.65 to 1.1 for eight in ten. About a quarter of those were measured as diffusivities, which we multiplied by our own heat capacities. For 19 oxide and nitride films the median was 0.8 too, but that range was 0.5 to 1.6, and it predicted the changes between one laboratory's films no better than assuming none. In–Zn and In–Ga–Zn oxides read 0.45 to 0.75, and no oxide of Hf or Zr could be checked. Other temperatures are nearly unchecked, and the cold values can be much lower still, as Si₃N₄'s was at 100 K.", "at_300_k_w_per_m_k": 1.2, "along_x_y_and_z_at_300_k_w_per_m_k": [1.27, 1.19, 1.15], "by_temperature_w_per_m_k": {"100 K": 0.497, "150 K": 0.765, "200 K": 0.96, "250 K": 1.1, "300 K": 1.2, "400 K": 1.34, "500 K": 1.42, "600 K": 1.47}}, "dielectric_response": {"method": "Perturbation theory in r²SCAN+rVV10 by our DFT code, on a shifted 2×2×2 mesh, with the ions' part from the harmonic modes at Γ. One soft mode can dominate that part in a cell.", "known_error": "These weren't themselves checked against measurements. In 356 oxide cells both constants were a median 2% above those of a method in VASP, whose static constant erred by about 25% against measured oxides. That one was 1.6 to 1.8 times too high for five of nine films with much La or Zr, and only 0.4 to 0.6 of the four highest measured constants, those of Nb₂O₅, SrTa₂O₆, LaLuO₃ and a bismuth borate.", "electronic_dielectric_constant": 3.27, "static_dielectric_constant": 8.53, "mean_born_charges_e": {"Mg": 2.08, "N": -2.25, "O": -1.93, "Si": 3.16}}, "run_times": ["r²SCAN+rVV10 relaxation, perturbation theory with a field and Allen–Feldman sums in our DFT code (101 atoms): 379 s on 16 vCPUs (AMD EPYC)."]}